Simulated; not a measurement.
{"formula": "BaNb4O11", "space_group": "P6_322", "property": "effective masses", "method": {"name": "r²SCAN without spin–orbit coupling or phonons, as the bare bands' conductivity masses, averaged over each edge's carriers at 300 K", "program": "The DFT code and BoltzTraP2 26.3.1", "known_error": "We have no test on bands as narrow as its holes', whose masses depend strongly on the functional, and whose real carriers often hop as small polarons, while in our tests the electrons' masses of 12 semiconductors were 8% off HSE06's."}, "notes": ["A carrier's mass is the harmonic mean over directions.", "The distance to the next band is the least at one k-point, among the states within 0.1 eV of the edge.", "Coordinates of k are in the reciprocal axes of the conventional cell.", "The remaining notes are on the crystal's structure and ground state.", "In a wide-gap oxide of Ti, V, Nb, Ta, Mo or W, the gap in r²SCAN is typically 0 to 15% below the measured edge of absorption, by our tests."], "structure": {"cell": {"a": 6.335, "c": 12.458}, "sites": [["Ba", "2c", "1/3", "2/3", 0.25], ["Nb", "2d", "1/3", "2/3", 0.75], ["Nb", "6g", 0.6474, 0, 0], ["O", "4f", "1/3", "2/3", 0.0329], ["O", "6g", 0.2405, 0, 0], ["O", "12i", 0.0716, 0.437, 0.6519]], "relaxed_in": "r²SCAN", "starting_structure": "a calculated one from the Materials Project"}, "values": {"electron_mass_mₑ": 2.9, "electron_masses_by_direction_mₑ": {"in the ab plane": 6.2, "along c": 1.4}, "electron_density_of_states_mass_mₑ": 6.3, "effective_density_of_conduction_states_at_300_K_per_cm3": 4e+20, "conduction_bottom_at": "near k = (0.33, 0.33, 0.13)", "distance_to_the_next_conduction_band_eV": 0.0, "hole_mass_mₑ": 4.5, "hole_masses_by_direction_mₑ": {"in the ab plane": 3.3, "along c": 14}, "hole_density_of_states_mass_mₑ": 5.2, "effective_density_of_valence_states_at_300_K_per_cm3": 3e+20, "valence_top_at": "A", "distance_to_the_next_valence_band_eV": 0.0}, "ground_state": {"method": "r²SCAN", "program": "dft", "energy_above_hull_meV_per_atom": 22, "magnetic_order": "none"}, "notes_on_the_results": {"notes": ["Two bands meet at the valence top."]}, "run_times": {"this_property": ["r²SCAN single point with band energies, 6 runs (32 atoms, 32 k-points): from 12 s (bands at 24 k-points) to 79 s (bands at 320 k-points) on 16 vCPUs (AMD EPYC), summing to 5.6 min.", "r²SCAN single point with band energies (32 atoms, 32 k-points, bands at 2 k-points): 17 s on 4 vCPUs (AMD EPYC).", "BoltzTraP2, band interpolation and Boltzmann transport (32 atoms, 15 bands, 569 irreducible k-points): 32 s on 4 vCPUs (AMD EPYC).", "Together these used 93 vCPU-minutes."]}}